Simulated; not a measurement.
{"formula": "Ca5Sn4", "space_group": "C2/m", "property": "optical response and colour of a metal", "method": {"name": "r²SCAN", "program": "dft", "known_error": "In our tests on 21 metals, its reflectance near 633 nm missed the measured one by 4 percentage points in the median, but by 19 to 28 in copper, TiN and AuAl₂, and in an earlier test by 38 in VN."}, "notes": ["The spectrum is that of independent particles, without local fields or spin–orbit coupling. The free electrons' damping isn't calculated, but taken as 0.1 eV. The transitions between bands are smeared by 0.1 eV, and their lifetimes, which would smooth peaks and dips, are left out.", "A reflectance is a flat surface's at normal incidence, and the colour is that of its mirror reflection in daylight. They and ε are means over polarisations. The film is free-standing and has that mean ε, and the sunlight is AM1.5G. The sphere is far smaller than the wavelength, and a value for a range is a mean over photon energy.", "The lowest plasmon is taken as the first energy at which ε₁ rises through zero with an ε₂ under 2, or under 5 if that zero is sharp. The strongest peak of energy loss can lie far higher. Over 8 eV ε₁ often grazes zero, so the plasmon can be many eV wide, and another zero could have counted. Its energy hasn't been tested against measurement."], "values": {"unscreened_plasma_energy_of_free_electrons_eV": 1.67, "least_unscreened_plasma_energy_over_polarisations_eV": 0.97, "polarisation_of_plasmon_and_onset": "in the direction in which the crystal conducts best", "lowest_plasmon_eV": 12.22, "interband_onset_eV": null, "reflectance_percent": {"450 nm": 51, "550 nm": 50, "633 nm": 48, "650 nm": 48}, "permittivity_at_633_nm": {"ε1": 8.6, "ε2": 21}, "interband_ε2": {"0.5 eV": 6.7, "0.75 eV": 6.8, "1 eV": 12, "1.25 eV": 13, "1.5 eV": 14, "2 eV": 20, "3 eV": 12, "5 eV": 5.6}, "colour_CIELAB": {"L*": 76, "a*": -1, "b*": -1, "C*": 2}, "sunlight_absorbed_by_an_opaque_piece_percent": 55, "daylight_through_a_10_nm_film_percent": 24, "width_of_hyperbolic_range_eV": 0.0, "absorption_of_a_small_sphere_in_water_um2_per_um3": {"400 to 700 nm": 13, "700 to 1350 nm": 3.7}, "mean_interband_ε2_from_800_to_2500_nm": 10}, "structure": {"cell": {"a": 11.394, "b": 4.889, "c": 10.759, "beta": 111.93}, "sites": [["Ca", "2a", 0, 0, 0], ["Ca", "4i", 0.0923, 0, 0.3903], ["Ca", "4i", 0.2439, 0, 0.828], ["Sn", "4i", 0.3749, 0, 0.3889], ["Sn", "4i", 0.4506, 0, 0.1583]], "relaxed_in": "r²SCAN", "starting_structure": "a calculated one from the Alexandria database"}, "ground_state": {"method": "r²SCAN", "program": "dft", "energy_above_hull_meV_per_atom": 23, "magnetic_order": "none"}, "notes_on_the_results": {"notes": ["The free electrons' plasma energy is 1.67 eV (2.2 along b, 1.7 at 4° from a and 1.0 nearly perpendicular to the ab plane). The plasmon is given for light polarised in the direction in which the crystal conducts best. That polarisation's ε₁ first rises through zero at 0.63 eV, but with an ε₂ of 7.5 that is too damped to count as a plasmon. The lowest zero that is sharp, or has little loss, is the plasmon at 12.22 eV.", "Up to 8 eV, the mean ε₂ of the transitions between bands has a local peak of 21 at 2.0 eV. For light polarised in the direction in which the crystal conducts best, the ε₂ of the transitions between bands is already over 1 at 0.3 eV, the lowest energy that is looked at, so no onset is given. A clear window, in which it stays under 1 just above the plasmon, is looked for only where the plasmon lies under 5 eV.", "At 633 nm, by axis, ε is 1.7 + 34i along c, 11 + 9.6i along b and 13 + 18i perpendicular to the bc plane. Depending on the polarisation, the reflectance runs from 37 to 61%, a contrast of 24 points.", "The absorption of a small sphere of it in water has no strong, clear peak between 0.5 and 5 eV, but rises to 88 μm² per μm³ by 5 eV. The sphere's plasmon needs ε₁ near −3.5 and a small ε₂.", "From 1.99 eV to 3.70 eV, ε₁ is negative for one polarisation and positive for another, and that is the widest of several such stretches. But to count as hyperbolic it has to be larger in size than ε₂ in both, and no such range is 0.05 eV wide. Within that stretch it comes nearest at 2.36 eV, where ε is −7.4 + 18i at 12° from c and 10 + 13i along b."]}, "run_times": {"this_property": ["r²SCAN single point with independent-particle optics (9 atoms, 240 k-points, 154 bands, k·p interpolation between the k-points): 56 s on 16 vCPUs (AMD EPYC)."]}}